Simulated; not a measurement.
{"formula": "Ba2Sr5Bi3P2", "space_group": "I4/mmm", "property": "orbital make-up of the electronic states", "method": {"name": "r²SCAN+rVV10, with Löwdin's projections of the states", "program": "our DFT code", "known_error": "In our tests on 61 crystals, our DFT code and VASP agreed within 0.05 eV on a centre and 1 point on a share nine times in ten, but another choice of orbitals often changes a share by 10 to 60% of itself, and typically moves a centre by 0.1 eV, or by 0.3 for an early metal's d and 0.7 for a metal's p."}, "notes": ["Our DFT code projects the states on free atoms' orbitals, made orthogonal by Löwdin's method, and our own script averages over energy, so counts and shares are approximate.", "A shell's centre is the mean energy of the middle 80% of its filled states, over all its element's atoms, and its marks are the means around their 10% and 90% points. Its count includes its share of the bonds, so a formally empty shell has one too.", "Energies are from the Fermi level, and states are counted down to −17 eV. A shell may have gaps between its marks, so its centre is a mean and needn't be a level. Weight in a distant band can pull a mark far out, and the centre too.", "Densities of states are of both spins, and are converged to about 5%, except beside narrow peaks and in dips. Those at the Fermi level are averaged over about 0.1 eV, so beside a steep edge they take in its tail.", "The rest of the states lies in shells that aren't named, such as most elements' outer s, or in no orbital, as between the atoms. Most metals' empty p shells aren't projected on, so their neighbours' counts and shares take in part of that weight.", "The empty d shells of Ba and Sr are projected on for the shares, and not for the counts.", "The d shells of Ba and Sr are wide enough to take in part of the neighbours' states, so their weight at the Fermi level can be too high.", "These states are calculated without spin–orbit coupling, which would split Ba 5p and Bi 6p."], "values": {"filled_shells": {"Ba 5p": {"electrons_per_atom": 6.0, "centre_eV": -13.6, "lower_mark_eV": -13.7, "upper_mark_eV": -13.5}, "Bi 6s": {"electrons_per_atom": 1.9, "centre_eV": -9.38, "lower_mark_eV": -9.5, "upper_mark_eV": -9.3}, "Bi 6p": {"electrons_per_atom": 4.7, "centre_eV": -0.73, "lower_mark_eV": -1.7, "upper_mark_eV": -0.3}, "P 3p": {"electrons_per_atom": 5.0, "centre_eV": -1.3, "lower_mark_eV": -2.2, "upper_mark_eV": -0.5}}, "states_at_the_fermi_level_per_eV_per_atom": 0.36, "mean_states_per_eV_per_atom_in_ranges_from_the_fermi_level": {"−1.5 to 0 eV": 1.17, "−0.3 to 0 eV": 0.69, "0 to 0.3 eV": 0.23, "0 to 1.5 eV": 0.063}, "shares_at_the_fermi_level_percent": {"Bi 6p": 57, "P 3p": 18, "Sr 4d": 14, "Ba 5d": 7, "the rest": 3}, "states_at_the_fermi_level_per_eV_per_atom_of_its_element": {"Ba 5d": 0.14, "Sr 4d": 0.12, "Bi 6s": 0.003, "Bi 6p": 0.82, "P 3p": 0.39}}, "structure": {"cell": {"a": 5.684, "c": 29.424}, "sites": [["Ba", "4e", 0, 0, 0.2044], ["Sr", "2a", 0, 0, 0], ["Sr", "8g", 0, 0.5, 0.0978], ["Bi", "2b", 0, 0, 0.5], ["Bi", "4e", 0, 0, 0.3256], ["P", "4e", 0, 0, 0.0985]], "relaxed_in": "r²SCAN+rVV10", "starting_structure": "a calculated one from the Alexandria database"}, "ground_state": {"method": "r²SCAN+rVV10", "program": "our DFT code", "energy_above_hull_meV_per_atom": 102, "magnetic_order": "none"}, "notes_on_the_results": {"notes": ["Within 1.5 eV of the Fermi level the density of states, per eV and atom and averaged over about 0.1 eV, is highest (2.62) at −0.75 eV. It stays above half of that from −0.93 to −0.38 eV. Unaveraged, it is under 0.002, as in a gap or a very light band, from about +0.49 to +1.24 eV."]}, "run_times": {"this_property": ["Our DFT code, r²SCAN+rVV10 single point with density of states, 2 runs (12 atoms, 7×7×7 k-mesh, 12×12×12 k-mesh for the density of states): 62 to 63 s each on 16 vCPUs (AMD EPYC).", "Of these, the runs added for the analysis of the shells (methods run: r²SCAN+rVV10) used 17 vCPU-minutes.", "Of these, the runs added for the analysis of the Fermi level (methods run: r²SCAN+rVV10) used 17 vCPU-minutes.", "A calculation may also rest on runs that weren't added for it."]}}